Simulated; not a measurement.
{"formula": "Y3RhPt2InSn2", "space_group": "Amm2", "property": "Mössbauer parameters", "of": {"nucleus": "119Sn"}, "method": {"name": "r²SCAN", "program": "dft", "known_error": "In our tests its isomer shifts missed 27 measured ones by 0.12 mm/s on average, and its splittings were typically a quarter off, and too large for tin(II)."}, "notes": ["The parameters are for atoms at rest. Velocities are for the γ ray of 23.87 keV. The splitting has the sign of eQVzz, for the excited level's tabulated quadrupole moment Q of −132 mb (Stone, IAEA, INDC(NDS)-0833, 2021).", "The isomer shift is against CaSnO₃ or SnO₂, from the density at the nucleus by a straight line that is fitted to the measured shifts of 27 sites. How well it ranks similar crystals hasn't been tested.", "Spin–orbit coupling is left out, which can move the gradients at and beside Pt, In and Sn. In our tests it moved some heavy elements' by next to nothing, and Bi's in Bi₂Se₃ by over half."], "values": {"sites": {"Sn": {"isomer_shift_mm_per_s": 1.68, "quadrupole_splitting_mm_per_s": 0.24, "Vzz_1e21_V_per_m2": -2.83, "asymmetry": 0.17, "Vzz_axis": "at 88° to its shortest bond (to Rh)"}}}, "structure": {"cell": {"a": 3.815, "b": 13.239, "c": 7.616}, "sites": [["Y", "2a", 0, 0, 0], ["Y", "4d", 0, 0.2019, 0.3868], ["Rh", "2a", 0, 0, 0.6008], ["Pt", "4e", 0.5, 0.1672, 0.0901], ["In", "2b", 0.5, 0, 0.3337], ["Sn", "4e", 0.5, 0.1291, 0.7187]], "relaxed_in": "r²SCAN", "starting_structure": "a calculated one from the Open Quantum Materials Database"}, "ground_state": {"method": "r²SCAN", "program": "dft", "energy_above_hull_meV_per_atom": 0, "magnetic_order": "none"}, "notes_on_the_results": {"notes": ["By Löwdin's projections, Sn's valence shell holds 1.34 s and 2.93 p electrons, of which the p orbital along the axis of Vzz holds 1.04 electrons, and the two across it 0.95 each on average. These counts move charge from anions to cations, so they compare only between sites with like neighbours, and to about 0.03 electron. In our tests an imbalance of under 0.2 electron followed the gradient poorly. In a few test crystals an s electron was worth about +3.6 mm/s of shift, and a p electron −0.4."]}, "run_times": {"this_property": ["r²SCAN single point with electric field gradients, 2 runs (9 atoms): 20 s (1,040 k-points) and 36 s (2,048 k-points) on 16 vCPUs (AMD EPYC).", "r²SCAN single point (9 atoms, 480 k-points): 59 s on 4 vCPUs (AMD EPYC).", "Together these used 19 vCPU-minutes."]}}